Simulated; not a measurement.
{"formula": "K2MnNp2Se6", "space_group": "C2/m", "property": "magnetic ground state among collinear orders", "method": {"name": "r²SCAN+rVV10", "program": "dft", "known_error": "On compounds of Ce, Yb and the actinides in our tests, it told rightly whether a magnet has a net moment or is an antiferromagnet in 29 of 41, and gave moments to 30 of 43 that have no magnetic order."}, "notes": ["The moments are spins alone, and a site's is that within a sphere whose radius is about 0.4 of its atom's shortest bond.", "A label such as Se1 counts that element's sites, in the structure's order.", "The values with spin–orbit coupling rest on a further run, with no atom moved and the spins started along c. All the others leave it out. A small change in an actinide's spin doesn't show that the coupling matters little.", "A partly filled 5f shell has several states in r²SCAN, and a calculation can end in one that is up to 0.1 eV per atom above the lowest, with another gap and another ranking of the magnetic orders.", "The moments on neptunium are the spins alone, without the orbital moment, which opposes the spin and is usually as large or larger. The real moments on neptunium, and their order, may be quite different, or they may vanish.", "The fillings of the 5f orbitals in these states weren't compared, so some of the difference between them may not be a coupling of the spins.", "r²SCAN puts the filled 5f levels of neptunium too high and the empty ones too low, so the real gap may be much wider than r²SCAN's."], "caution": "Some of these results are doubtful; see the notes after them.", "values": {"magnetic_order": "antiferromagnetic", "kind_of_order_is_decided_in_this_method": true, "net_moment_μB_per_formula_unit": 0.0, "site_moments_μB": {"Mn": [4.44, -4.44], "Np": [3.04, -3.04], "Se1": [0.08, -0.08]}, "with_spin_orbit": {"sizes_of_spin_moments_μB": {"Mn": 4.44, "Np": 2.87}}, "without_it_on_the_same_k_points": {"sizes_of_spin_moments_μB": {"Mn": 4.44, "Np": 3.04}}, "list_of_orders": [{"order": "the ground state's order (spins opposed in none of the Mn–Np pairs at 4.04 Å, 2/3 of the Np–Np pairs at 4.06 Å, all of the Mn–Np pairs at 4.06 Å and none of the Np–Np pairs at 8.06 Å)", "energy_meV_per_magnetic_atom": -70}, {"order": "spins opposed in all of the Mn–Np pairs at 4.04 Å, 2/3 of the Np–Np pairs at 4.06 Å, half of the Mn–Np pairs at 4.06 Å and half of the Np–Np pairs at 8.06 Å", "energy_meV_per_magnetic_atom": -69}, {"order": "spins opposed in none of the Mn–Np pairs at 4.04 Å, 2/3 of the Np–Np pairs at 4.06 Å, half of the Mn–Np pairs at 4.06 Å and half of the Np–Np pairs at 8.06 Å", "energy_meV_per_magnetic_atom": -66}, {"order": "parallel spins", "energy_meV_per_magnetic_atom": 0}, {"order": "Mn opposed to Np (spins opposed in all of the Mn–Np pairs at 4.04 Å, none of the Np–Np pairs at 4.06 Å, all of the Mn–Np pairs at 4.06 Å and none of the Np–Np pairs at 8.06 Å)", "energy_meV_per_magnetic_atom": 49}]}, "structure": {"cell": {"a": 7.055, "b": 12.205, "c": 8.045, "beta": 106.91}, "sites": [["K", "4g", 0, 0.1661, 0], ["Mn", "2c", 0, 0, 0.5], ["Np", "4h", 0, 0.3337, 0.5], ["Se", "4i", 0.2588, 0, 0.3011], ["Se", "8j", 0.2313, 0.1646, 0.701]], "relaxed_in": "r²SCAN+rVV10", "starting_structure": "a calculated one from the Alexandria database"}, "ground_state": {"method": "r²SCAN+rVV10", "program": "dft", "energy_above_hull_meV_per_atom": 40}, "notes_on_the_results": {"notes": ["By their coarse meshes of k-points, the list's energies can be several meV off.", "Spins are opposed in 2/3 of the Mn–Np pairs at 4.07 Å and in all of the Np–Np pairs at 4.08 Å.", "This is the lowest state found from 11 collinear starts. The list's distances and energies, per Mn or Np atom, are from rougher runs with fewer k-points, on the structure relaxed from parallel spins. With the two compared states relaxed and with the full k-points, this state lies 71 meV per Mn or Np atom below parallel spins. The list leaves out further states, from −66 up. In the list, the states at 0 and +49 are metals."]}}